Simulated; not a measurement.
{"formula": "Zr2NiZn16", "space_group": "R3m", "property": "orbital make-up of the electronic states", "method": {"name": "r²SCAN, with Löwdin's projections of the states", "program": "our DFT code", "known_error": "In our tests on 61 crystals, our DFT code and VASP agreed within 0.05 eV on a centre and 1 point on a share nine times in ten, but another choice of orbitals often changes a share by 10 to 60% of itself, and typically moves a centre by 0.1 eV, or by 0.3 for an early metal's d and 0.7 for a metal's p."}, "notes": ["Our DFT code projects the states on free atoms' orbitals, made orthogonal by Löwdin's method, and our own script averages over energy, so counts and shares are approximate.", "A shell's centre is the mean energy of the middle 80% of its filled states, over all its element's atoms, and its marks are the means around their 10% and 90% points. Its count includes its share of the bonds, so a formally empty shell has one too.", "In our tests against measurement (in arXiv:1505.05245 and arXiv:2007.11150), r²SCAN put the d states of Zn and Cd 1.6 to 3.2 eV too high.", "Energies are from the Fermi level, and states are counted down to −12 eV, or −17 for Zr 4d and Zn 3d. A shell may have gaps between its marks, so its centre is a mean and needn't be a level. Weight in a distant band can pull a mark far out, and the centre too.", "Densities of states are of both spins, and are converged to about 5%, except beside narrow peaks and in dips. Those at the Fermi level are averaged over about 0.1 eV, so beside a steep edge they take in its tail."], "caution": "Some of these results are doubtful; see the notes after them.", "values": {"filled_shells": {"Zr 4d": {"electrons_per_atom": 3.8, "centre_eV": -1.86, "lower_mark_eV": -5.9, "upper_mark_eV": -0.3}, "Ni 3d": {"electrons_per_atom": 9.1, "centre_eV": -1.57, "lower_mark_eV": -2.7, "upper_mark_eV": -0.8}, "Zn 3d": {"electrons_per_atom": 10.0, "centre_eV": -7.85, "lower_mark_eV": -8.7, "upper_mark_eV": -7.2}}, "states_at_the_fermi_level_per_eV_per_atom": 0.29, "mean_states_per_eV_per_atom_in_ranges_from_the_fermi_level": {"−1.5 to 0 eV": 0.47, "−0.3 to 0 eV": 0.3, "0 to 0.3 eV": 0.25, "0 to 1.5 eV": 0.26}, "shares_at_the_fermi_level_percent": {"Zr 4d": 39, "Ni 3d": 11, "Zn 3d": 2, "the rest": 48}, "states_at_the_fermi_level_per_eV_per_atom_of_its_element": {"Zr 4d": 1.08, "Ni 3d": 0.63, "Zn 3d": 0.007}}, "structure": {"cell": {"a": 8.65, "c": 12.718}, "sites": [["Zr", "3a", 0, 0, 0], ["Zr", "3a", 0, 0, 0.3366], ["Ni", "3a", 0, 0, 0.5625], ["Zn", "3a", 0, 0, 0.7631], ["Zn", "9b", 0.1626, 0.8374, 0.498], ["Zn", "9b", 0.1641, 0.8359, 0.1486], ["Zn", "9b", 0.173, 0.827, 0.8483], ["Zn", "18c", 0.0387, 0.3718, 0.3306]], "relaxed_in": "r²SCAN", "starting_structure": "a calculated one from the Alexandria database"}, "ground_state": {"method": "r²SCAN", "program": "our DFT code", "energy_above_hull_meV_per_atom": 32, "magnetic_order": "none"}, "notes_on_the_results": {"notes": ["Within 1.5 eV of the Fermi level the density of states, per eV and atom and averaged over about 0.1 eV, is highest (0.71) at the lower end of that range. Within 1.5 eV of the Fermi level it is lowest (0.22) at +0.55 eV.", "The rest of the states lies in shells that aren't named, such as most elements' outer s, or in no orbital, as between the atoms. At the Fermi level it is so large that the named shells are a poor description. Most metals' empty p shells aren't projected on, so their neighbours' counts and shares take in part of that weight."]}, "run_times": {"this_property": ["Our DFT code, r²SCAN single point with density of states (19 atoms, 6×6×6 k-mesh, 10×10×10 k-mesh for the density of states): 2.8 min on 16 vCPUs (Intel Xeon)."]}}